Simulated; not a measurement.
{"formula": "V3O4F2", "space_group": "P2_1", "property": "orbital make-up of the electronic states", "method": {"name": "r²SCAN+U (U = 1 eV on V), with Löwdin's projections of the states", "program": "our DFT code", "known_error": "In our tests on eleven compounds of Cr to Ni, VASP's U, which acts on other orbitals than our DFT code's, gave the d states 1 to 9 points more of the valence edge, in one made the lowest empty state another band's, and moved the d states' centre up by up to 0.4 eV and the anion's p down by up to 0.6 in the five where those were compared, while another choice of orbitals often changes a share by 10 to 60% of itself."}, "notes": ["Our DFT code projects the states on free atoms' orbitals, made orthogonal by Löwdin's method, and our own script averages over energy, so counts and shares are approximate.", "A shell's centre is the mean energy of the middle 80% of its filled states, over all its element's atoms, and its marks are the means around their 10% and 90% points. Its count includes its share of the bonds, so a formally empty shell has one too.", "What a shell has below the lowest energy that is counted, as in the 2s bands of N, O and F, is left out, so its count can be short.", "Energies are from the valence-band top, and states are counted down to −12 eV. A shell may have gaps between its marks, so its centre is a mean and needn't be a level. Weight in a distant band can pull a mark far out, and the centre too.", "The U lowers the filled states of the shell that it acts on and raises the empty ones, so these figures depend on its size.", "The shares of the highest filled and the lowest empty state are means over any states that are degenerate with them. Those within 0.3 eV can differ, since a flatter band nearby can outweigh that state.", "The rest of the states lies in shells that aren't named, such as most elements' outer s, or in no orbital, as between the atoms. Most metals' empty p shells aren't projected on, so their neighbours' counts and shares take in part of that weight.", "The remaining notes are on the crystal's structure and ground state.", "In our tests on oxides, the gap in r²SCAN with a U missed measured ones by 0.5 eV on average, and was about as often too wide as too narrow.", "r²SCAN+U can choose the wrong magnetic order, or give one to a crystal that really has none."], "caution": "The crystal's structure or ground state is in some doubt; see the notes after the results.", "values": {"filled_shells": {"V 3d": {"electrons_per_atom": 3.0, "centre_eV": -3.01, "lower_mark_eV": -6.8, "upper_mark_eV": -0.5}, "O 2p": {"electrons_per_atom": 4.9, "centre_eV": -4.48, "lower_mark_eV": -6.4, "upper_mark_eV": -2.7}, "F 2p": {"electrons_per_atom": 5.6, "centre_eV": -6.55, "lower_mark_eV": -7.7, "upper_mark_eV": -4.6}}, "shares_within_0.3_eV_of_the_valence_band_top_percent": {"V 3d": 79, "O 2p": 17, "F 2p": 3, "the rest": 1}, "shares_within_0.3_eV_of_the_conduction_band_bottom_percent": {"V 3d": 84, "O 2p": 13, "F 2p": 2, "the rest": 2}, "shares_of_the_highest_filled_state_percent": {"V 3d": 78, "O 2p": 18, "F 2p": 3, "the rest": 1}, "shares_of_the_lowest_empty_state_percent": {"V 3d": 83, "O 2p": 14, "F 2p": 1, "the rest": 2}, "other_spins_edge_below_the_valence_band_top_eV": 2.18, "other_spins_edge_above_the_conduction_band_bottom_eV": 1.24, "top_and_bottom_have_opposite_spins": false}, "structure": {"cell": {"a": 5.512, "b": 4.57, "c": 7.584, "beta": 92.98}, "sites": [["V", "2a", 0.0823, 0, 0.3473], ["V", "2a", 0.2676, 0.5391, 0.0054], ["V", "2a", 0.3929, 0.0453, 0.6891], ["O", "2a", 0.1208, 0.8289, 0.5741], ["O", "2a", 0.2114, 0.3213, 0.7735], ["O", "2a", 0.2908, 0.7121, 0.2354], ["O", "2a", 0.4439, 0.8324, 0.8943], ["F", "2a", 0.0569, 0.2143, 0.1], ["F", "2a", 0.3914, 0.2278, 0.4417]], "relaxed_in": "r²SCAN+U (U = 1 eV on V)", "starting_structure": "a calculated one from the Materials Project"}, "ground_state": {"method": "r²SCAN+U", "program": "our DFT code", "energy_above_hull_meV_per_atom": 9, "magnetic_order": "ferromagnetic"}, "notes_on_the_results": {"notes": ["The remaining notes are on the crystal's structure and ground state.", "The crystal's relaxation began in space group P1 with 18 atoms in the primitive cell, and ended within 0.03 Å of the higher symmetry of space group P2_1.", "Another structure of this formula, one from the Materials Project in space group Pmn2_1, lies 8 meV per atom below the crystal.", "The electrons with a U may settle in several states, and this is the lowest that a search found in this cell."]}, "run_times": {"this_property": ["Our DFT code, r²SCAN+U single point with density of states (18 atoms, 168 k-points, 960-point k-mesh for the density of states, spin-polarised): 2.3 min on 16 vCPUs (AMD EPYC)."]}}